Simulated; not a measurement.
{"formula": "Ag2PO3F", "space_group": "C2/c", "property": "large polarons", "method": {"name": "r²SCAN, by Fröhlich's model and Feynman's solution of it, from the band masses, the Born charges and the vibrations at Γ", "program": "dft", "known_error": "In our tests on six simple semiconductors and halides, the electrons' coupling lay within 20% of the value that follows from measurements in five (listed by Devreese, arXiv:cond-mat/0004497) and was half of it in CuCl (whose measured phonon we took from memory), and holes, edges of d or f bands and compounds of Pb, Bi or Po weren't tested."}, "notes": ["Masses are in electron masses, at the polar phonons' energy from each band edge, and α is the Fröhlich coupling. The model leaves out short-range forces, which can trap a carrier whatever its α.", "Here k is in the reciprocal vectors of the cell that is given.", "The remaining notes are on the crystal's structure and ground state.", "r²SCAN puts Cu's and Ag's filled d levels too high, so such a compound's gap is typically 0.8 to 1.5 eV too narrow, and can close."], "caution": "Some of these results are doubtful; see the notes after them.", "structure": {"cell": {"a": 9.35, "b": 5.446, "c": 14.825, "beta": 84.83}, "sites": [["Ag", "4a", 0, 0, 0], ["Ag", "4e", 0, 0.0336, 0.25], ["Ag", "8f", 0.1255, 0.4466, 0.6768], ["P", "8f", 0.1947, 0.4506, 0.883], ["O", "8f", 0.0802, 0.2547, 0.8751], ["O", "8f", 0.1539, 0.1491, 0.1146], ["O", "8f", 0.1839, 0.3364, 0.3176], ["F", "8f", 0.1571, 0.4339, 0.4805]], "relaxed_in": "r²SCAN", "starting_structure": "a measured one from the Crystallography Open Database"}, "values": {"electron_frohlich_coupling": 2.81, "electron_polaron_binding_meV": 95, "electron_polaron_mass_m_e": 0.86, "hole_frohlich_coupling": null, "hole_polaron_binding_meV": null, "hole_polaron_mass_m_e": null, "mean_longitudinal_polar_phonon_meV": 33}, "ground_state": {"method": "r²SCAN", "program": "dft", "energy_above_hull_meV_per_atom": 4, "magnetic_order": "none"}, "notes_on_the_results": {"notes": ["ε∞ is 3.34 and ε₀ is 8.40, and 1/ε∞ − 1/ε₀, as a mean over directions, is 0.180. The longitudinal polar modes that screen most lie between 12 and 139 meV. One mean stands for them only roughly.", "Electrons, at Γ: the conductivity mass is 0.48, and α uses ⟨√m⟩² = 0.48. Summed over the polar modes, α is 2.81, and with a mean phonon of 32 meV the length √(ħ/2mω) is 15.7 Å. The polaron is bound by 94.9 meV, and its mass is 0.86.", "Holes, at Γ: the conductivity mass is 6.1, and α uses ⟨√m⟩² = 7.7. Summed over the polar modes, α is 11.24, and with a mean phonon of 33 meV the length √(ħ/2mω) is 3.9 Å. The polaron is bound by 529 meV, and its mass is 1600. With the band's anisotropy, the coupling adds to the polaron's mass, to first order, as α = 13.52 would in a round band. By direction and band, the masses run from about 2.4 to 36 or more, so one mass stands for them only roughly. The polaron's binding and mass are unsure, since so strongly coupled a carrier may well trap itself and hop, which a large polaron's model doesn't describe. The conductivity mass and the polaron's mass are unsure, since they depend on how the band is interpolated and averaged between the calculated directions. None of these numbers for the holes counts as a value, since in some directions their band turns back short of the energy at which its mass is fitted, so that the fitted masses jump from one direction to the next, and since in r²SCAN another valley at the zone-boundary point k = (0.5, 0.5, 0), or a flat stretch of the band, lies within 0.05 eV of their edge, and the model leaves that out.", "Each band within 0.12 eV of an edge is calculated out to 0.4 Å⁻¹ from it, and interpolated smoothly between the calculated directions. The conductivity mass is from the carriers' mean squared speed in those bands, by Boltzmann's weights. Their kT is set to two fifths of the phonons' energy, so that a parabolic band's current would be carried at that energy.", "For the coupling and the range of masses, a band is taken as a parabola in each direction, which understates α and the polaron's mass where it flattens further out. Where it doesn't reach the phonons' energy, the parabola is fitted where it comes nearest to that, and is rough. In the coupling, a split-off band counts by its Boltzmann factor at 300 K, or is left out if it's over 0.04 eV away and flat in some direction. A polaron's mass is the conductivity mass times the factor that Feynman's whole solution gives for the ellipsoid that best fits its band.", "With so narrow a calculated gap, ε∞ and a light band's mass can be far off, and the polarons' values with them."]}, "run_times": {"this_property": ["r²SCAN DFPT Γ-point phonons, permittivity and Born charges with their ground state (28 atoms, 72 k-points, further k-points of its own for the field's response): 6.0 min on 16 vCPUs (AMD EPYC).", "r²SCAN single point with band energies, 3 runs (28 atoms, 24 k-points): from 10 s (bands at 22 k-points) to 22 s (bands at 105 k-points) on 16 vCPUs (AMD EPYC), summing to 43 s.", "r²SCAN single point with band energies (28 atoms, 24 k-points, bands at 7 k-points): 31 s on 4 vCPUs (AMD EPYC).", "Together these used 1.8 vCPU-hours."]}}